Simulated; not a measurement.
{"formula": "LaGaTe2", "space_group": "P2_1/m", "property": "point defect", "of": {"defect": "F on Te's site", "site": ["Te", "2e", 0.7043, 0.25, 0.4207]}, "method": {"name": "r²SCAN+rVV10 supercell at one k-point, searched from several starting structures in PBEsol, corrected for its size, and set against HSE06's band edges", "program": "VASP 6.6.1, with our DFT code for the band edges and the permittivity, and pydefect 0.10.1 for the correction"}, "notes": ["Charges from +1 to −1 were calculated, in a supercell of 48 atoms whose images lie 11.0 Å apart. There, at one mean-value k-point, away from Γ, VASP relaxed twelve defect structures with PBEsol, and then, with r²SCAN+rVV10, the best at each charge that the defect held. A relaxation stops, often at its first step in the second functional, once it is predicted to gain under 4 meV more in the first or 8 meV in the second, and that gain is counted. One that runs out of steps may have up to 50 meV left. The size correction (after Kumagai and Oba) uses a static permittivity of 20 to 39 by axis. Of two sites it is on the one that is lowest at a charge of +1, by 0.27 eV in PBEsol. Its other charges were started only there, and on another site its levels may differ.", "F₂ is taken as no richer than at 1000 K and 1 bar, and all else is at 0 K.", "Only the nearest neighbours are listed, so longer bonds may be left out.", "The remaining notes are on the crystal's structure and ground state.", "The gap in r²SCAN+rVV10 is typically 20 to 30% too narrow, by our tests."], "caution": "Some of these results are doubtful; see the notes after them.", "values": {"host_band_gap_eV": 1.52, "stable_charges": [1, -1], "further_charges_may_be_stable": true, "transition_levels": [{"charges": "+1/-1", "above_valence_band_eV": 1.12, "below_conduction_band_eV": 0.4}], "formation_energy_with_fermi_level_at_valence_band_top_eV": {"+1": 1.09, "0": 2.27, "-1": 3.33}, "formation_energy_with_fermi_level_in_mid_gap_eV": 1.85, "growth_for_these_energies": {"favours_the_defect": "most", "chemical_potentials_from_elements_at_0_K_eV": {"F": -5.0, "Te": -0.83}, "in_equilibrium_with": ["the phases into which the crystal would decompose, in its place", "elemental Ga", "solid GaTe from the Materials Project", "solid La₂Te₃ (structure by analogy)", "solid LaTeF from OQMD"]}, "capture_of_a_carrier": {"charge_before": -1, "captures": "hole", "zero_phonon_line_eV": 1.06, "relaxation_energy_eV": 0.2, "mean_phonon_energy_meV": 17, "huang_rhys_factor": 11.8, "classical_barrier_to_nonradiative_capture_eV": 0.91, "emission_peak_if_radiative_eV": 0.85, "emission_width_at_300_K_eV": 0.24}}, "structure": {"cell": {"a": 6.293, "b": 4.503, "c": 8.839, "beta": 110.32}, "sites": [["La", "2e", 0.1359, 0.25, 0.2919], ["Ga", "2e", 0.2663, 0.25, 0.8125], ["Te", "2e", 0.7043, 0.25, 0.4207], ["Te", "2e", 0.7241, 0.25, 0.9306]], "relaxed_in": "r²SCAN+rVV10", "starting_structure": "a calculated one from the Alexandria database"}, "ground_state": {"method": "r²SCAN+rVV10", "program": "our DFT code", "energy_above_hull_meV_per_atom": 23, "magnetic_order": "none"}, "notes_on_the_results": {"notes": ["Aligned by the mean electrostatic potential, HSE06's valence-band top lies 0.10 eV below r²SCAN+rVV10's, and its conduction-band bottom 0.15 eV above r²SCAN+rVV10's, whose gap is 1.27 eV with the supercell's settings. These values leave out spin–orbit coupling, which narrows the ground state's gap by 0.06 eV. Unless it is said below, a deep level stays put while those edges move, so its depth changes by that edge's shift.", "The level (+1/−1) takes more than one electron at once, but there the charge 0 lies 0.06 eV higher, so near that a negative U isn't shown.", "At a charge of +1, it has 2 La at 2.38 Å, where Te had 2 Ga at 3.10 Å and 4 La at 3.28 to 3.36 Å (of which 2 La are now 3.83 to 3.98 Å away and 2 Ga are now 4.03 to 4.16 Å away), and lies 1.1 Å off the site. At a charge of −1, it has 2 La at 2.35 Å, where Te had 2 Ga at 3.10 Å and 4 La at 3.28 to 3.36 Å (of which 2 La are now 3.74 to 4.25 Å away and 2 Ga are now 3.53 to 3.57 Å away), and lies 1.3 Å off the site.", "These energies put the crystal 23 meV per atom above its competing phases of other formulas, which is within the functional's error, so it is taken as level with them, which narrows the chemical potentials' range or fixes them.", "At a charge of −1 the defect can capture a hole from the valence-band top, which frees 1.06 eV. The atoms then move, by 5.8 amu^½ Å in mass-weighted distance, and give 0.20 eV to phonons, so the emission peaks at 0.85 eV. Of that relaxation, 0.07 eV is the correction for the cell's size, mostly for the ions' polarisation beyond it. The motion and its forces are only those within the cell. By the forces that set off that motion, the phonons' mean energy is 17 meV, and so the Huang–Rhys factor is 12. That makes the band 0.14 eV wide at half its height in the cold, and 0.24 eV at 300 K. The two states' parabolas cross 0.91 eV up, which is the classical barrier to capture without light. Any error in HSE06's gap passes into these energies. This capture is at the level (0/−1), 1.06 eV above the valence-band top and 0.47 eV below the conduction-band bottom. That isn't among the levels above, since the state at a charge of 0 misses being stable by 0.06 eV where it comes nearest. In that state, with one unpaired electron and 60% of the atoms' spin on two Ga and two La, it has 2 La at 2.36 Å, where Te had 2 Ga at 3.10 Å and 4 La at 3.28 to 3.36 Å (of which 2 La are now 3.77 to 4.13 Å away and 2 Ga are now 3.76 to 3.88 Å away), and lies 1.2 Å off the site. Stiff modes rule the phonons' mean energy, so the Huang–Rhys factor is a lower bound. In our tests in GaN, this method's emission peaks were 0.15 to 0.9 eV too low.", "Much of the conduction-band bottom lies on La, whose 4f levels r²SCAN+rVV10 misplaces, so the defect's levels are less sure than usual."], "on_the_method": {"known_error": "Twenty donors' levels were 0.15 eV from measured ones on average, but the seven deeper than 0.1 eV were 0.4 off and the worst 1.4; formation energies were 0.5 eV off for Schottky and Frenkel pairs, nearly all in halides, and a like calculation of neutral oxygen vacancies was 0.8 eV off."}}, "run_times": {"this_property": ["Our DFT code, r²SCAN single point, 2 runs (8 atoms): 6 s (36 k-points) and 18 s (160 k-points) on 4 vCPUs (Intel Xeon).", "Our DFT code, r²SCAN single point with band energies, 4 runs (8 atoms, 36 k-points): from 8 s (bands at 20 k-points) to 18 s (bands at 110 k-points) on 4 vCPUs, summing to 52 s.", "Our DFT code, r²SCAN single point with band energies (8 atoms, 36 k-points, bands at 46 k-points): 5 s on 16 vCPUs (AMD EPYC).", "Our DFT code, HSE06 single point with band energies (8 atoms, 72 k-points, bands at 6 k-points): 4.0 min on 16 vCPUs (Intel Xeon).", "Our DFT code, r²SCAN single point with band energies (8 atoms, 96 k-points, bands at 4 k-points): 7 s on 4 vCPUs (AMD EPYC 9R45).", "Our DFT code, r²SCAN DFPT Γ-point phonons, permittivity and Born charges with their ground state (8 atoms, 96 k-points, 288-point k-mesh for the density and further k-points of its own for the field's response): 99 s on 16 vCPUs (AMD EPYC).", "pydefect, finite-size charge corrections, 12 runs: 2 to 4 s each on 4 vCPUs (Intel Xeon), summing to 38 s.", "Its runs, timed or not, include those on the perfect crystal, and any on an element, but not those behind its hull of competing phases."]}}